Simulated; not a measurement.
{"formula": "Mo3Ni2N", "space_group": "P4_132", "property": "relaxed structure and formation energy", "method": {"name": "r²SCAN", "program": "dft", "known_error": "On alloys and other crystals with few anions or none in our tests, it missed measured formation enthalpies by 0.05 eV per atom and volumes by 1.5% on average. Its competing phases and elements may have used one too. Put on one zero, their energies agreed within 0.13 meV per atom in nine of ten, but about one magnetic run in fifty ended in another state."}, "notes": ["A learned potential took the relaxation's first steps, and DFT finished it. No distortion of lower symmetry was looked for, except any that an order of spins or orbitals brings, so the crystal may be unstable against one.", "The hull is built from a list of measured and predicted phases of these elements, in the same method. Most of those were relaxed by a learned potential and then loosely by DFT, which in a few left the potential's cell as it was.", "In our tests the cohesive energies of 22 transition metals missed by 0.4 eV per atom on average, and a compound carries its elements' errors in proportion.", "The states at the Fermi level are averaged over about 0.1 eV.", "The formation energy is relative to bcc Mo, ferromagnetic fcc Ni and N₂ molecules."], "caution": "Some of these results are doubtful; see the notes after them.", "values": {"formation_energy_eV_per_atom": -0.274, "energy_above_hull_meV_per_atom": 0, "cohesive_energy_eV_per_atom": 5.44, "band_gap_eV": 0.0, "states_at_fermi_level_per_eV_per_atom": 0.39, "unenhanced_sommerfeld_coefficient_mJ_per_K2_per_mol_of_atoms": 0.92, "density_g_per_cm3": 9.65, "volume_Å3_per_atom": 12.03, "magnetic_order": "none", "dimensions_of_bonding": 3, "is_polar": false, "nearest_neighbours_Å": {"Mo–N": 2.08, "Ni–Ni": 2.46}, "neighbours": {"Mo": "2 N at 2.08 Å (154° apart), 6 Ni (2 at 2.71, 2 at 2.73 and 2 at 2.80 Å) and 6 Mo (4 at 2.76 and 2 at 2.83 Å)", "Ni": "3 Ni at 2.46 Å and 9 Mo (3 at 2.71, 3 at 2.73 and 3 at 2.80 Å)", "N": "6 Mo at 2.08 Å"}, "lowest_mixture_of_other_formulas": [{"formula": "Mo4Ni2N", "space_group": "Fd-3m", "share_of_atoms": 0.7, "formation_energy_eV_per_atom": -0.207, "structure_is_from": "the Materials Project"}, {"formula": "MoNi3", "space_group": "Pmmn", "share_of_atoms": 0.178, "formation_energy_eV_per_atom": -0.054, "structure_is_from": "the Materials Project"}, {"formula": "Mo5N6", "space_group": "P6_3/mcm", "share_of_atoms": 0.122, "formation_energy_eV_per_atom": -0.595, "structure_is_by_analogy": true}], "energy_above_that_mixture_meV_per_atom": -47}, "measured": ["Measured at an unlisted temperature: a = 6.634 Å (Weil et al., Journal of Solid State Chemistry, 1999; COD 6000257). The relaxed volume is 1.1% smaller. In the measured cell, the relaxed fractional coordinates put every atom within 0.02 Å of its measured place.", "Measured: volume 12.17 Å³/atom (diffraction)."], "structure": {"cell": {"a": 6.609}, "sites": [["Mo", "12d", 0.125, 0.2003, 0.4503], ["Ni", "8c", 0.0666, 0.0666, 0.0666], ["N", "4a", 0.375, 0.375, 0.375]], "relaxed_in": "r²SCAN", "before_relaxation": {"source": "a measured one from the Crystallography Open Database", "space_group": "P4_132", "cell": {"a": 6.634}, "sites": [["Mo", "12d", 0.125, 0.202, 0.452], ["Ni", "8c", 0.067, 0.067, 0.067], ["N", "4a", 0.375, 0.375, 0.375]]}}, "notes_on_the_results": {"notes": ["Learned potentials relaxed some other structures of this formula and put them higher, and DFT didn't calculate them, so one may still be lower.", "The relaxed crystal is itself among the listed phases, one from the Materials Project, and the Materials Project or the COD lists a sample in its space group.", "No lower state came from starting with parallel or opposed spins."]}, "run_times": {"relaxation_and_ground_state": ["r²SCAN single point, 11 runs: from 19 s (24 atoms, 108 k-points, light settings) to 3.4 min (48 atoms, 4×4×4 k-mesh, spin-polarised, light settings) on 4 vCPUs (Intel Xeon), summing to 12 min.", "r²SCAN single point (48 atoms, 54 k-points, spin-polarised, light settings): 5 s on one H100 GPU.", "r²SCAN relaxation (24 atoms, 128 k-points, 5 steps): 45 s on 4 vCPUs (Intel Xeon 6975P-C).", "r²SCAN single point with band energies (24 atoms, 256 k-points, bands at 48 k-points): 57 s on 4 vCPUs (Intel Xeon 6975P-C).", "Together these used 55 vCPU-minutes and 5 s of an H100."]}}